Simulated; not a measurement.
{"material": "amorphous SiO₂/largely crystalline HfO₂ with an oxide layer of 75% Dy and 25% Sm", "family": "dipole layers between amorphous silica and largely crystalline hafnia", "design": {"dopant": "Dy", "codopant": "Sm", "share": 25}, "added_cations_1e14_per_cm2": {"Dy": 5.44, "Sm": 1.81}, "method": "Learned potentials made this structure. NEP89 quenched the two films, and PET-MAD relaxed them, and then, with every mass set to 25 u, melted the middle of the stack at 5000 K, held it at 3200 K for 4.5 ps, cooled it to 1400 K in 9 ps and then to 100 K, and relaxed it. r²SCAN in our DFT code at 500 eV (PAW, Γ point, dipole correction) then relaxed it for up to 12 steps, towards 0.12 eV/Å. Atoms tagged 0 stayed where the potentials put them, and those tagged 2 moved as one body. The undoped stacks' and crystalline oxides' values were calculated beforehand in our DFT code, with the same PAW files. A threshold shift is the vacuum step of a blank, which is the same stack with a layer of HfO₂, less this stack's. The learned potential is poor for open 4f shells, so it melted Y in place of Dy, and only the DFT relaxation tells the two apart. There Dy is trivalent, with its 4f electrons held in the core, so their levels are left out of the gap. The learned potential is poor for open 4f shells, so it melted Y in place of Sm, and only the DFT relaxation tells the two apart. There Sm is trivalent, with its 4f electrons held in the core, so their levels are left out of the gap.", "check_against_measurements": "This method missed its check: for six elements, differences between mean shifts were 0.32 V off, where 0.25 was allowed and predicting no change gives 0.44. That supports a large change's direction, and not its size. The other quantities are unchecked. Measured with Dy alone, in other stacks: about −0.25 V from a 1 nm cap, of which an unknown share reached the interface (Van Elshocht et al., Journal of Vacuum Science and Technology B 27, 209, 2009). No measured shift was compared for Sm.", "limits": "There is no silicon channel, gate metal or fixed charge, and the layer was put at the interface by hand. The potentials have no explicit long-range electrostatics. PET-MAD's energies favour large dipoles more than r²SCAN's do, so it probably exaggerates differences between layers. The slab's free faces can set its gap. The melt's height is fixed by an assumed volume for each oxide, which the added thickness mostly repeats.", "note": "This is one small glass. Its step scatters from glass to glass by 0.6 to 1.2 V, depending on the layer, so only the mean of many is a prediction. A state's shares are as our DFT code divides it among the atoms, and another division would give other shares.", "caution": "Some of these results are doubtful; see the notes after them.", "zero_of_the_shifts": "The blank only adds HfO₂ to HfO₂, which should shift nothing, yet its vacuum step lies 0.26 ± 0.05 V from that of the stack with no layer, for an unknown cause. So the zero of these shifts is unsure by about that much, and those from the blank were mostly more negative than the measured ones.", "threshold_shift_of_all_cells_V": {"mean": -0.396, "standard_error": 0.062, "cells": 128, "mean_from_the_stack_with_no_layer": -0.131}, "r2SCAN": {"vacuum_step_hafnia_less_silica_eV": -1.5, "slab_gap_eV": 4.198, "highest_filled_state_shares": {"O": 0.95, "Si": 0.01, "Hf": 0.03, "Dy": 0.01, "Sm": 0.01}, "lowest_empty_state_shares": {"O": 0.52, "Si": 0.01, "Hf": 0.29, "Dy": 0.09, "Sm": 0.1}, "threshold_shift_V": -0.177, "largest_force_left_eV_per_angstrom": 0.108, "dopants": {"Dy": {"effective_coordination_number": 5.29, "oxygen_bond_angstrom": 2.256, "share_of_its_oxygens_on_Si": 0.5, "share_of_its_oxygens_on_Hf": 0.71}, "Sm": {"effective_coordination_number": 6.2, "oxygen_bond_angstrom": 2.335, "share_of_its_oxygens_on_Si": 0.0, "share_of_its_oxygens_on_Hf": 1.0}}, "Si_O_Si_bridges": 40, "oxygens_on_one_Si": 16, "O_O_bonds": 0}, "structure_from_the_learned_potentials": {"cell_angstrom": [10.5, 10.5, 29.0], "elements": "O O O O Si O O Si Si Si O O Si O O O O Si Si O O O O O Si Si O Si O O O O O Si Si Si O Si Si Si Si O O O O O O Si O O O O O O O O O O Si Si Si O O Si O O Si O O O Si O O O Hf O O Hf O O O Hf O O Hf O Hf Hf O O O O Hf Hf Hf O O O Hf Hf O O O O O O O Hf Hf Hf Hf O O Hf Hf O O O O Hf O O Hf Hf O Hf O Hf O O O Hf O O O O O O Hf O O O O O Dy Sm O O O O O O Dy O Sm Dy O O O O O Dy Dy Dy", "tags": "01001011111001110110111010011010100000000111001001101010000100000110111021211212122221222112111221122222221111111222111112112112121212122222121111111111111111111111", "positions_angstrom": [[6.782, 2.084, 7.324], [9.721, 8.063, 10.678], [2.41, 1.189, 8.121], [6.141, 0.869, 5.084], [2.404, 5.119, 11.088], [6.708, 7.78, 6.352], [5.18, 7.916, 11.702], [0.015, 1.967, 10.731], [10.201, 4.878, 9.576], [6.64, 8.594, 11.529], [2.215, 4.776, 12.684], [4.824, 8.987, 5.205], [7.979, 6.825, 6.77], [5.176, 1.694, 12.33], [5.054, 6.025, 9.597], [0.959, 5.411, 10.458], [10.348, 5.186, 8.006], [2.501, 0.433, 9.568], [8.653, 7.334, 9.712], [9.706, 1.882, 7.726], [1.49, 1.298, 10.48], [7.506, 8.204, 12.84], [8.878, 5.72, 10.024], [5.014, 4.557, 7.521], [5.332, 0.801, 10.967], [10.426, 5.354, 6.39], [1.465, 5.712, 5.938], [9.6, 5.469, 14.86], [2.116, 9.4, 9.175], [2.702, 5.34, 8.216], [10.174, 3.312, 9.88], [10.083, 3.88, 5.834], [10.485, 2.313, 12.269], [9.359, 0.531, 8.56], [7.016, 2.098, 5.711], [4.957, 0.007, 5.812], [5.346, 5.989, 5.262], [6.513, 0.741, 8.181], [1.21, 9.049, 7.844], [5.143, 7.518, 5.872], [9.977, 2.309, 6.18], [7.199, 7.876, 10.202], [7.782, 7.046, 18.221], [10.025, 3.926, 14.844], [9.336, 6.486, 5.895], [7.905, 10.429, 8.199], [3.875, 0.351, 10.42], [2.366, 6.455, 7.089], [0.948, 1.643, 5.845], [6.379, 10.157, 11.413], [6.046, 1.372, 9.617], [7.331, 5.355, 6.96], [10.087, 9.261, 14.44], [8.602, 1.874, 5.371], [3.42, 4.138, 10.185], [1.222, 7.476, 7.634], [6.362, 3.542, 5.311], [3.753, 7.246, 6.735], [2.174, 0.802, 6.525], [4.776, 6.439, 11.157], [5.979, 4.816, 6.241], [10.334, 9.829, 8.12], [5.356, 10.391, 7.41], [4.13, 4.898, 8.837], [1.809, 9.721, 6.497], [3.151, 6.549, 11.262], [4.694, 1.457, 13.894], [3.577, 0.885, 5.704], [9.457, 0.871, 10.137], [5.639, 1.981, 15.157], [0.133, 10.498, 15.316], [8.545, 7.534, 8.09], [7.635, 5.545, 22.089], [5.906, 6.859, 20.225], [2.383, 6.664, 22.386], [2.541, 9.331, 19.504], [9.409, 6.82, 20.255], [9.385, 1.412, 22.387], [3.77, 1.463, 18.133], [7.633, 8.071, 21.897], [3.454, 2.485, 14.215], [4.133, 4.08, 23.486], [4.125, 2.823, 21.903], [5.884, 8.036, 23.849], [2.383, 1.415, 22.387], [9.358, 9.306, 20.095], [5.885, 6.662, 22.381], [4.133, 9.329, 23.484], [2.386, 5.23, 23.916], [9.487, 4.115, 20.087], [7.502, 4.438, 18.537], [0.63, 8.07, 21.9], [2.524, 6.354, 14.21], [3.904, 2.777, 19.644], [4.104, 7.961, 19.793], [5.887, 5.228, 23.91], [0.632, 2.821, 21.905], [2.204, 7.187, 16.127], [3.382, 8.993, 15.106], [5.884, 1.413, 22.386], [9.384, 2.785, 23.858], [2.381, 8.037, 23.855], [5.884, 10.477, 23.913], [2.385, 10.479, 23.914], [4.133, 0.298, 22.094], [7.633, 2.82, 21.902], [4.504, 3.96, 17.835], [7.509, 8.314, 19.745], [7.827, 2.892, 19.752], [9.287, 5.577, 18.613], [2.303, 0.029, 17.956], [8.15, 1.874, 18.026], [5.587, 9.368, 19.612], [0.633, 9.326, 23.485], [7.634, 9.325, 23.483], [9.384, 10.475, 23.914], [2.132, 8.221, 13.699], [0.442, 9.326, 18.135], [4.101, 6.808, 18.17], [9.386, 0.168, 18.598], [9.425, 1.557, 20.225], [7.634, 0.296, 22.096], [0.638, 8.111, 19.814], [4.514, 3.604, 15.818], [9.383, 8.034, 23.852], [0.677, 2.956, 19.701], [0.193, 4.077, 17.891], [7.635, 4.079, 23.482], [5.894, 2.004, 19.938], [9.383, 5.228, 23.912], [5.82, 5.052, 15.638], [0.634, 4.077, 23.489], [2.332, 1.65, 20.28], [5.883, 2.788, 23.854], [4.378, 7.272, 14.628], [0.634, 0.294, 22.094], [0.636, 5.543, 22.096], [2.382, 2.787, 23.859], [9.386, 6.662, 22.383], [4.125, 8.073, 21.9], [2.329, 6.916, 20.302], [4.133, 5.547, 22.095], [9.328, 5.99, 16.376], [7.644, 9.748, 18.24], [0.219, 7.851, 16.36], [2.375, 5.516, 17.748], [8.477, 5.99, 13.835], [2.776, 4.661, 15.577], [0.485, 1.497, 14.936], [5.416, 5.429, 12.234], [1.581, 9.937, 15.959], [3.973, 9.684, 16.999], [9.775, 2.555, 16.564], [9.506, 0.234, 16.46], [5.983, 5.805, 17.835], [9.704, 7.823, 12.807], [0.377, 6.382, 14.323], [2.371, 4.095, 19.515], [0.533, 6.74, 18.282], [4.294, 10.406, 14.092], [0.674, 1.491, 18.157], [5.761, 0.331, 18.042], [1.321, 3.03, 13.698], [6.294, 6.434, 13.844]]}, "structure_after_r2SCAN": {"cell_angstrom": [10.5, 10.5, 29.0], "elements": "O O O O Si O O Si Si Si O O Si O O O O Si Si O O O O O Si Si O Si O O O O O Si Si Si O Si Si Si Si O O O O O O Si O O O O O O O O O O Si Si Si O O Si O O Si O O O Si O O O Hf O O Hf O O O Hf O O Hf O Hf Hf O O O O Hf Hf Hf O O O Hf Hf O O O O O O O Hf Hf Hf Hf O O Hf Hf O O O O Hf O O Hf Hf O Hf O Hf O O O Hf O O O O O O Hf O O O O O Dy Sm O O O O O O Dy O Sm Dy O O O O O Dy Dy Dy", "tags": "01001011111001110110111010011010100000000111001001101010000100000110111021211212122221222112111221122222221111111222111112112112121212122222121111111111111111111111", "positions_angstrom": [[6.782, 2.084, 7.324], [9.714, 8.058, 10.57], [2.41, 1.189, 8.121], [6.141, 0.869, 5.084], [2.418, 4.877, 11.058], [6.708, 7.78, 6.352], [5.223, 7.642, 11.867], [0.024, 1.941, 10.717], [10.242, 4.838, 9.566], [6.661, 8.34, 11.577], [2.267, 4.309, 12.563], [4.824, 8.987, 5.205], [7.979, 6.825, 6.77], [5.278, 1.342, 12.416], [4.984, 6.04, 9.609], [1.0, 5.365, 10.47], [10.348, 5.186, 8.006], [2.512, 0.411, 9.562], [8.646, 7.269, 9.681], [9.706, 1.882, 7.726], [1.507, 1.267, 10.492], [7.574, 7.902, 12.835], [8.933, 5.672, 10.06], [5.014, 4.557, 7.521], [5.38, 0.601, 10.961], [10.426, 5.354, 6.39], [1.465, 5.712, 5.938], [9.592, 4.999, 14.582], [2.126, 9.383, 9.165], [2.702, 5.34, 8.216], [10.248, 3.272, 9.826], [10.083, 3.88, 5.834], [10.438, 2.3, 12.235], [9.359, 0.531, 8.56], [7.016, 2.098, 5.711], [4.957, 0.007, 5.812], [5.346, 5.989, 5.262], [6.513, 0.741, 8.181], [1.21, 9.049, 7.844], [5.143, 7.518, 5.872], [9.977, 2.309, 6.18], [7.165, 7.624, 10.227], [7.754, 6.552, 17.931], [10.007, 3.468, 14.696], [9.336, 6.486, 5.895], [7.905, 10.429, 8.199], [3.886, 0.298, 10.408], [2.366, 6.455, 7.089], [0.948, 1.643, 5.845], [6.369, 9.876, 11.307], [6.084, 1.284, 9.66], [7.331, 5.355, 6.96], [10.194, 8.758, 14.165], [8.602, 1.874, 5.371], [3.451, 4.012, 10.085], [1.222, 7.476, 7.634], [6.362, 3.542, 5.311], [3.753, 7.246, 6.735], [2.174, 0.802, 6.525], [4.78, 6.238, 11.208], [5.979, 4.816, 6.241], [10.334, 9.829, 8.12], [5.356, 10.391, 7.41], [4.13, 4.898, 8.837], [1.809, 9.721, 6.497], [3.167, 6.275, 11.45], [4.758, 0.893, 13.916], [3.577, 0.885, 5.704], [9.453, 0.866, 10.128], [5.625, 1.369, 15.249], [0.157, 10.008, 15.062], [8.545, 7.534, 8.09], [7.52, 4.888, 21.73], [5.792, 6.309, 19.874], [2.268, 6.007, 22.026], [2.39, 8.803, 19.337], [9.327, 6.216, 19.952], [9.27, 0.755, 22.028], [3.664, 1.144, 17.632], [7.518, 7.414, 21.538], [3.439, 1.826, 14.22], [4.018, 3.423, 23.126], [4.01, 2.167, 21.543], [5.768, 7.38, 23.489], [2.268, 0.758, 22.028], [9.238, 8.731, 19.768], [5.77, 6.006, 22.021], [4.017, 8.672, 23.124], [2.271, 4.573, 23.556], [9.345, 3.532, 19.793], [7.41, 3.88, 18.186], [0.515, 7.413, 21.54], [2.574, 5.919, 14.05], [3.792, 2.255, 19.321], [4.017, 7.532, 19.45], [5.771, 4.572, 23.55], [0.516, 2.164, 21.545], [2.138, 6.725, 15.936], [3.405, 8.496, 15.062], [5.769, 0.756, 22.026], [9.269, 2.128, 23.498], [2.266, 7.38, 23.496], [5.768, 9.82, 23.553], [2.269, 9.822, 23.554], [4.018, -0.359, 21.734], [7.518, 2.164, 21.542], [4.392, 3.591, 17.758], [7.388, 7.789, 19.439], [7.7, 2.331, 19.406], [9.176, 5.026, 18.306], [2.207, -0.378, 17.85], [7.975, 1.282, 17.704], [5.54, 8.888, 19.359], [0.518, 8.669, 23.125], [7.519, 8.668, 23.123], [9.269, 9.818, 23.554], [2.235, 7.79, 13.595], [0.393, 8.827, 17.869], [4.024, 6.439, 17.827], [9.262, -0.414, 18.259], [9.286, 0.966, 19.881], [7.519, -0.361, 21.736], [0.543, 7.559, 19.496], [4.395, 2.982, 15.78], [9.268, 7.377, 23.492], [0.516, 2.385, 19.374], [0.048, 3.528, 17.603], [7.52, 3.422, 23.123], [5.765, 1.419, 19.584], [9.268, 4.571, 23.552], [5.707, 4.375, 15.351], [0.519, 3.42, 23.129], [2.251, 0.952, 19.812], [5.768, 2.131, 23.494], [4.434, 6.766, 14.64], [0.519, -0.363, 21.735], [0.521, 4.886, 21.736], [2.267, 2.131, 23.5], [9.271, 6.005, 22.023], [4.01, 7.416, 21.54], [2.246, 6.308, 19.903], [4.018, 4.89, 21.735], [9.205, 5.572, 16.054], [7.53, 9.183, 17.883], [0.144, 7.377, 16.077], [2.291, 5.037, 17.624], [8.503, 5.481, 13.505], [2.721, 4.116, 15.375], [0.378, 1.018, 14.66], [5.453, 5.097, 12.105], [1.596, 9.539, 15.772], [3.899, 9.184, 16.986], [9.591, 2.0, 16.257], [9.449, -0.348, 16.145], [5.91, 5.389, 17.462], [9.722, 7.353, 12.585], [0.401, 5.895, 14.092], [2.199, 3.487, 19.352], [0.37, 6.235, 17.966], [4.46, 9.819, 14.03], [0.506, 0.981, 17.824], [5.723, -0.11, 17.713], [1.397, 2.653, 13.706], [6.347, 5.967, 13.753]]}, "notes_on_the_results": {"known_limit": "Where our DFT code holds a lanthanide's 4f shell in the core, it uses pslibrary's PAW files with an added f projector. That projector was set by agreement with VASP, so a repeat in VASP isn't wholly independent. "}, "run_times": ["melt and quench of 2 cells with the learned potential PET-MAD, 64 runs (164 atoms): 2,102 to 5,793 s each on 4 vCPUs (AMD EPYC, Intel Xeon).", "r²SCAN relaxation in our DFT code, 128 runs (164 atoms): 162 to 1,256 s each on 16 vCPUs (AMD EPYC, Intel Xeon).", "HSE06 single point in our DFT code, 4 runs (164 atoms): 432 to 1,277 s each on 16 vCPUs (AMD EPYC, Intel Xeon)."]}